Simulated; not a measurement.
{"formula": "Zn", "space_group": "P6_3/mmc", "property": "the elastic constants, and the bulk, shear and Young's moduli", "method": {"name": "small strains, starting from the crystal as relaxed in r²SCAN+rVV10", "program": "our DFT code", "run_in": "r²SCAN+rVV10", "as_run": ["Our DFT code strained the relaxed crystal, in r²SCAN+rVV10."], "by_quantity": ["bulk modulus: r²SCAN+rVV10, Hill's mean"], "in_general": "The cell is strained slightly along each independent direction, its atoms are relaxed, and the elastic constants are read from the stresses, in the ground state's own method and magnetic order. The moduli are Hill's means for a dense polycrystal at 0 K. They say how a perfect crystal gives at first, and nothing of when it yields or breaks. Our DFT code, VASP or ABINIT gives the forces and stresses, and our own scripts fit the constants to them. Outside our DFT code they also relax the atoms, and they correct VASP's stress for its cutoff."}, "notes": ["Our DFT code strained the relaxed crystal, in r²SCAN+rVV10."], "caution": "Some of these results are doubtful; see the notes after them.", "values": {"bulk_modulus_in_GPa": 87, "shear_modulus_in_GPa": 48, "Young's_modulus_in_GPa": 121}, "structure": {"cell": {"a": 2.616, "c": 4.75}, "sites": [["Zn", "2c", "1/3", "2/3", 0.25]], "relaxed_in": "r²SCAN+rVV10", "starting_structure": "a measured one from the Crystallography Open Database"}, "notes_on_the_results": {"notes": ["Elastic constants in GPa (atoms relaxed under strains of about 2%, x along a and y in the plane of a and b): C₁₁ = 209, C₁₂ = 52.4, C₁₃ = 71.8, C₃₃ = 76.4, C₄₄ = 50.5.", "A polycrystal, by Hill's mean: bulk modulus 87.2 GPa, shear modulus 47.6 GPa, Young's modulus 121 GPa, Poisson's ratio 0.27. The crystal is so anisotropic that the mean is only a rough guide, since Reuss's and Voigt's bounds put the shear modulus between 39.5 and 55.7 GPa."]}, "run_times": {"this_calculation": ["Our DFT code, r²SCAN+rVV10 relaxation in a fixed cell for the elastic constants, 4 runs (2 atoms, 16,337 k-points): from 3 s (1 step) to 22 s (2 steps) on 16 vCPUs (AMD EPYC), summing to 56 s."]}}